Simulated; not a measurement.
{"formula": "Tl2PaTaO6", "space_group": "Fm-3m", "property": "Bader charges", "method": {"name": "r²SCAN, with Bader's analysis of the density", "program": "our DFT code", "known_error": "In our tests on over 100 crystals, our DFT code's and VASP's mean charges of an element differed by 0.01 e in the median, and by about 0.3 e at most, in perchlorates, where our DFT code's match a calculation with all the electrons."}, "notes": ["A Bader charge is not an oxidation state: in a salt it's usually smaller, and in an alloy it also counts how the atoms share the space.", "Our own script averages the atoms' charges, and gives any maximum of the density on a bond between two like atoms of a non-metal or metalloid to those atoms.", "The values leave out spin–orbit coupling.", "The remaining notes are on the crystal's structure and ground state.", "Few compounds of Pa have been made, so a missing competing phase is likelier than usual.", "Where empty 5f levels set the gap, that in r²SCAN can be far narrower than a hybrid functional's, and we haven't tested it against measurement.", "With spin–orbit coupling a gap in r²SCAN is usually too narrow, so it needn't be nearer the real one than the gap without."], "values": {"mean_charges_e": {"Tl": 0.76, "Pa": 2.98, "Ta": 3.03, "O": -1.26}, "mean_basin_volumes_Å3": {"Tl": 23.2, "Pa": 15.4, "Ta": 9.1, "O": 13.0}}, "structure": {"cell": {"a": 8.416}, "sites": [["Tl", "8c", 0.25, 0.25, 0.25], ["Pa", "4a", 0, 0, 0], ["Ta", "4b", 0.5, 0.5, 0.5], ["O", "24e", 0.2618, 0, 0]], "relaxed_in": "r²SCAN", "starting_structure": "a calculated one from the Alexandria database"}, "ground_state": {"method": "r²SCAN", "program": "our DFT code", "energy_above_hull_meV_per_atom": 29, "magnetic_order": "none"}, "run_times": {"this_property": ["Our DFT code, r²SCAN single point with Bader charges (10 atoms, 7×7×7 k-mesh): 15 s on 4 vCPUs (Intel Xeon)."]}}